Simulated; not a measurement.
{"formula": "Co3S8", "space_group": "R-3", "property": "magnetic ground state among collinear orders", "method": {"name": "r²SCAN", "program": "dft", "known_error": "On metals of V to Ni other than oxides and halides in our tests, it told rightly whether a magnet has a net moment or is an antiferromagnet in 82 of 96, made strong magnets' net moments 14% too large on average, and gave moments to 13 of 22 that have no magnetic order. Its competing phases and elements may have used any of our builds. Put on one zero, their energies agreed within 0.13 meV per atom in nine of ten, but about one magnetic run in fifty ended in another state."}, "notes": ["The moments are spins alone, and a site's is that within a sphere whose radius is about 0.4 of its atom's shortest bond.", "A label such as S2 counts that element's sites, in the structure's order.", "The polarisation is averaged over about 0.1 eV.", "Without a U, r²SCAN can turn an insulating sulfide or selenide with moments into a metal, as r²SCAN did GaV₄S₈ in our tests, though most such metals had no gap in HSE06 either.", "r²SCAN can give a metal moments that are too large, or that the real one lacks, and can choose the wrong order."], "caution": "Some of these results are doubtful; see the notes after them.", "values": {"magnetic_order": "ferromagnetic", "kind_of_order_is_decided_in_this_method": true, "net_moment_μB_per_formula_unit": 1.0, "magnetisation_T": 0.071, "site_moments_μB": {"Co": 0.46, "S2": -0.03}, "spin_polarisation_at_fermi_level_percent": 100, "whole_band_gap_of_the_insulating_spin_eV": 0.96, "list_of_orders": [{"order": "parallel spins", "energy_meV_per_magnetic_atom": 0}, {"order": "spins opposed in all of the Co–Co pairs at 3.86 Å and all at 5.48 Å", "energy_meV_per_magnetic_atom": 10.8}, {"order": "spins opposed in none of the Co–Co pairs at 3.86 Å and 1/3 at 5.48 Å (0.5 μB on only 2/3 of the Co)", "energy_meV_per_magnetic_atom": 15.6}, {"order": "spins opposed in all of the Co–Co pairs at 3.86 Å and 2/3 at 5.48 Å (0.5 μB on only 2/3 of the Co)", "energy_meV_per_magnetic_atom": 15.9}]}, "structure": {"cell": {"a": 7.789, "c": 9.412}, "sites": [["Co", "9d", 0.5, 0, 0.5], ["S", "6c", 0, 0, 0.1138], ["S", "18f", 0.021, 0.2656, 0.3683]], "relaxed_in": "r²SCAN", "starting_structure": "a calculated one, made by putting other elements into a structure from the Materials Project or the Crystallography Open Database and relaxing it with the learned potential PET-OMat"}, "ground_state": {"method": "r²SCAN", "program": "dft", "energy_above_hull_meV_per_atom": 14}, "notes_on_the_results": {"notes": ["By their coarse meshes of k-points, the list's energies can be several meV off.", "This is the lowest state found from 13 collinear starts. The list's distances and energies, per Co, are from rougher runs with fewer k-points, on the structure relaxed from parallel spins. With the two compared states relaxed and with the full k-points, the best other state lies 10.6 meV per Co higher. The list leaves out the state without moments, which lies at +47.", "It is a half-metal, with its gap in the minority spin."]}}